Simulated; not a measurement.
{"formula": "GaCrTaO6", "space_group": "P4_2nm", "property": "Bader charges", "method": {"name": "r²SCAN+U (U = 1 eV on Cr), with Bader's analysis of the density", "program": "our DFT code", "known_error": "In our tests on over 100 crystals, our DFT code's and VASP's mean charges of an element differed by 0.01 e in the median, and by about 0.3 e at most, in perchlorates, where our DFT code's match a calculation with all the electrons."}, "notes": ["A Bader charge is not an oxidation state: in a salt it's usually smaller, and in an alloy it also counts how the atoms share the space.", "Our own script averages the atoms' charges, and gives any maximum of the density on a bond between two like atoms of a non-metal or metalloid to those atoms.", "The values leave out spin–orbit coupling.", "The remaining notes are on the crystal's structure and ground state.", "r²SCAN+U can choose the wrong magnetic order, or give one to a crystal that really has none."], "caution": "The crystal's structure or ground state is in some doubt; see the notes after the results.", "values": {"mean_charges_e": {"Ga": 2.05, "Cr": 2.13, "Ta": 3.06, "O": -1.21}, "mean_basin_volumes_Å3": {"Ga": 6.9, "Cr": 6.8, "Ta": 8.9, "O": 11.8}}, "structure": {"cell": {"a": 4.56, "c": 8.979}, "sites": [["Ga", "2a", 0, 0, 0], ["Cr", "2a", 0, 0, 0.3315], ["Ta", "2a", 0, 0, 0.6624], ["O", "4c", 0.1937, 0.1937, 0.1705], ["O", "4c", 0.1968, 0.1968, 0.4971], ["O", "4c", 0.2061, 0.2061, 0.8316]], "relaxed_in": "r²SCAN+U (U = 1 eV on Cr)", "starting_structure": "a calculated one from the Alexandria database"}, "ground_state": {"method": "r²SCAN+U", "program": "our DFT code", "energy_above_hull_meV_per_atom": 58, "magnetic_order": "ferromagnetic", "kind_of_order_is_decided_in_this_method": false}, "notes_on_the_results": {"notes": ["The remaining notes are on the crystal's structure and ground state.", "The magnetic order is undecided, since the lowest states are too close to rank with confidence.", "The gap depends on the order: in r²SCAN+U and on the same k-points, another state, with opposed spins and no net moment, has a gap that is 0.32 eV wider.", "In our tests on oxides of tetravalent or pentavalent Cr, so narrow a gap in r²SCAN with a U was typically a quarter of HSE06's. So it may be several times too narrow, though the only one that we could set against measurement was too wide."]}, "run_times": {"this_property": ["Our DFT code, r²SCAN+U single point with Bader charges (18 atoms, 256 k-points, spin-polarised): 28 s on 16 vCPUs (AMD EPYC)."]}}